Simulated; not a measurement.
{"formula": "NdNi2Sb2", "space_group": "I4/mmm", "property": "relaxed structure and formation energy", "method": {"name": "r²SCAN", "program": "our DFT code", "known_error": "On compounds of trivalent lanthanides with 4f in the core in our tests, it missed measured volumes by 1.5% and five formation enthalpies by 0.1 eV per atom on average. Its competing phases and elements may have used any of our builds. Put on one zero, their energies agreed within 0.13 meV per atom in nine of ten, but about one magnetic run in fifty ended in another state."}, "notes": ["A learned potential took the relaxation's first steps, and DFT finished it. No distortion of lower symmetry was looked for, except any that an order of spins or orbitals brings, so the crystal may be unstable against one.", "The values with spin–orbit coupling rest on a further run, with no atom moved. All the others leave it out. The coupling's change in the states at the Fermi level is from a coarse mesh of k-points, which in our tests left it up to 0.06 per eV per atom off.", "The hull is built from a list of measured and predicted phases of these elements, in the same method. Most of those were relaxed by a learned potential and then loosely by DFT, which in a few left the potential's cell as it was.", "The states at the Fermi level are averaged over about 0.1 eV.", "The formation energy is relative to double hcp Nd, ferromagnetic fcc Ni and rhombohedral Sb.", "A real form can lie above another if it is made at high pressure or temperature. DFT can also misrank two forms, as r²SCAN puts rutile above anatase, and hcp Co above bcc.", "Nd is calculated as trivalent, with its 4f electrons held in the core, so their moment and levels are left out. Its PAW file is pslibrary's, regenerated with an added f projector that was set by agreement with VASP.", "Holding 4f in the core leaves false steps in formation energy from one lanthanide to the next. The energy above the hull mostly cancels these steps. A frozen 4f shell overstates the lanthanides' contraction.", "Its values with spin–orbit coupling are our DFT code's without it, plus the changes that VASP finds in r²SCAN, since our DFT code can't add it with our PAW files that hold 4f electrons in the core."], "values": {"formation_energy_eV_per_atom": -0.64, "energy_above_hull_meV_per_atom": 43, "band_gap_eV": 0.0, "states_at_fermi_level_per_eV_per_atom": 0.35, "unenhanced_sommerfeld_coefficient_mJ_per_K2_per_mol_of_atoms": 0.82, "density_g_per_cm3": 8.37, "volume_Å3_per_atom": 20.05, "magnetic_order_without_4f_moments": "none", "formation_energy_with_spin_orbit_eV_per_atom": -0.634, "band_gap_with_spin_orbit_eV": 0.0, "states_at_fermi_level_with_spin_orbit_per_eV_per_atom": 0.35, "dimensions_of_bonding": 3, "is_polar": false, "nearest_neighbours_Å": {"Ni–Sb": 2.48, "Nd–Sb": 3.39}, "neighbours": {"Nd": "8 Sb at 3.39 Å and 8 Ni at 3.43 Å [2 more Sb at 3.87 Å]", "Ni": "4 Sb at 2.48 Å, 4 Ni at 3.07 Å and 4 Nd at 3.43 Å", "Sb": "4 Ni at 2.48 Å, 1 Sb at 2.90 Å and 4 Nd at 3.39 Å [1 more Nd at 3.87 Å]"}, "lowest_mixture_of_other_formulas": [{"formula": "NdSb", "space_group": "Fm-3m", "share_of_atoms": 0.4, "formation_energy_eV_per_atom": -1.449, "structure_is_from": "the Materials Project"}, {"formula": "NiSb", "space_group": "P6_3/mmc", "share_of_atoms": 0.4, "formation_energy_eV_per_atom": -0.255, "structure_is_from": "the Materials Project"}, {"formula": "Ni", "share_of_atoms": 0.2}], "energy_above_that_mixture_meV_per_atom": 42}, "structure": {"cell": {"a": 4.341, "c": 10.64}, "sites": [["Nd", "2a", 0, 0, 0], ["Ni", "4d", 0, 0.5, 0.25], ["Sb", "4e", 0, 0, 0.3637]], "relaxed_in": "r²SCAN", "before_relaxation": {"source": "a calculated one from the Materials Project", "space_group": "I4/mmm", "cell": {"a": 4.36, "c": 10.719}, "sites": [["Nd", "2a", 0, 0, 0], ["Ni", "4d", 0, 0.5, 0.25], ["Sb", "4e", 0, 0, 0.3642]]}}, "notes_on_the_results": {"notes": ["The crystal lies 43 meV per atom above another structure of this formula, one from the Materials Project in space group P4/nmm. That structure has a formation energy of −0.683 eV per atom and 19.8 Å³ per atom, and is listed with 10 atoms in its primitive cell. On its own mesh of k-points, that structure's gap is zero in r²SCAN. The Materials Project or the COD lists a sample in that space group.", "The relaxed crystal is itself among the listed phases, one from the Materials Project, and the Materials Project or the COD lists a sample in its space group.", "No lower state came from starting with parallel spins."]}, "run_times": {"relaxation_and_ground_state": ["The learned potential PET-OMat, first guess at the structure, which DFT may not use (5 atoms): 9 s on 4 vCPUs (AMD EPYC).", "Our DFT code, r²SCAN single point, 5 runs (5 atoms): from 7 s (400 k-points, light settings) to 11 s (864 k-points) on 4 vCPUs (AMD EPYC), summing to 43 s.", "Our DFT code, r²SCAN relaxation, 2 runs (5 atoms): 12 s (400 k-points, 5 steps) and 17 s (864 k-points, 4 steps) on 4 vCPUs (AMD EPYC).", "Our DFT code, r²SCAN single point with band energies (5 atoms, 512 k-points, bands at 199 k-points): 16 s on 4 vCPUs (AMD EPYC)."]}}